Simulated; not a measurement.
{"formula": "ZrGe2", "space_group": "Fddd", "property": "orbital make-up of the electronic states", "method": {"name": "r²SCAN, with Löwdin's projections of the states", "program": "our DFT code", "known_error": "In our tests on 61 crystals, our DFT code and VASP agreed within 0.05 eV on a centre and 1 point on a share nine times in ten, but another choice of orbitals often changes a share by 10 to 60% of itself, and typically moves a centre by 0.1 eV, or by 0.3 for an early metal's d and 0.7 for a metal's p."}, "notes": ["Our DFT code projects the states on free atoms' orbitals, made orthogonal by Löwdin's method, and our own script averages over energy, so counts and shares are approximate.", "A shell's centre is the mean energy of the middle 80% of its filled states, over all its element's atoms, and its marks are the means around their 10% and 90% points. Its count includes its share of the bonds, so a formally empty shell has one too.", "Energies are from the Fermi level, and states are counted down to −17 eV. A shell may have gaps between its marks, so its centre is a mean and needn't be a level. Weight in a distant band can pull a mark far out, and the centre too.", "Densities of states are of both spins, and are converged to about 5%, except beside narrow peaks and in dips. Those at the Fermi level are averaged over about 0.1 eV, so beside a steep edge they take in its tail.", "The rest of the states lies in shells that aren't named, such as most elements' outer s, or in no orbital, as between the atoms. Most metals' empty p shells aren't projected on, so their neighbours' counts and shares take in part of that weight."], "values": {"filled_shells": {"Zr 4d": {"electrons_per_atom": 3.2, "centre_eV": -2.13, "lower_mark_eV": -7.1, "upper_mark_eV": -0.5}, "Ge 4s": {"electrons_per_atom": 1.4, "centre_eV": -8.29, "lower_mark_eV": -11.1, "upper_mark_eV": -3.7}, "Ge 4p": {"electrons_per_atom": 2.7, "centre_eV": -3.09, "lower_mark_eV": -8.2, "upper_mark_eV": -0.9}}, "states_at_the_fermi_level_per_eV_per_atom": 0.33, "mean_states_per_eV_per_atom_in_ranges_from_the_fermi_level": {"−1.5 to 0 eV": 0.63, "−0.3 to 0 eV": 0.36, "0 to 0.3 eV": 0.28, "0 to 1.5 eV": 0.33}, "shares_at_the_fermi_level_percent": {"Zr 4d": 59, "Ge 4p": 34, "Ge 4s": 4, "the rest": 3}, "states_at_the_fermi_level_per_eV_per_atom_of_its_element": {"Zr 4d": 0.57, "Ge 4s": 0.019, "Ge 4p": 0.17}}, "structure": {"origin_choice": 2, "cell": {"a": 5.27, "b": 8.995, "c": 9.16}, "sites": [["Zr", "8a", 0.125, 0.125, 0.125], ["Ge", "16f", 0.125, 0.4642, 0.125]], "relaxed_in": "r²SCAN", "starting_structure": "a calculated one from the Alexandria database"}, "ground_state": {"method": "r²SCAN", "program": "our DFT code", "energy_above_hull_meV_per_atom": 90, "magnetic_order": "none"}, "notes_on_the_results": {"notes": ["Within 1.5 eV of the Fermi level the density of states, per eV and atom and averaged over about 0.1 eV, is highest (0.89) at −1.40 eV. Within 1.5 eV of the Fermi level it is lowest (0.25) at +0.35 eV.", "The remaining notes are on the crystal's structure and ground state.", "The crystal lies 90 meV per atom above another structure of this formula, a measured one (COD 2310672) in space group Cmcm."]}, "run_times": {"this_property": ["Our DFT code, r²SCAN single point with density of states (6 atoms, 9×9×9 k-mesh, 16×16×16 k-mesh for the density of states): 17 s on 16 vCPUs (AMD EPYC)."]}}